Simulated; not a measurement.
{"formula": "NpPS4", "space_group": "I4_1/acd", "property": "electric field gradients and quadrupole couplings", "method": {"name": "r²SCAN", "program": "dft", "known_error": "In our tests on 74 crystals, none a known magnet or with a U, 83 quadrupole couplings lay typically 10% from the measured ones, but small ones can be far off, and in four salts with nearly degenerate d orbitals Fe's Mössbauer splittings were mostly 1.6 to 3 times too large."}, "notes": ["The gradients are for atoms at rest. Vzz is the tensor's principal value of largest size. A coupling is the size of eQVzz/h, for the isotope's tabulated quadrupole moment Q (Stone, IAEA, INDC(NDS)-0833, 2021). A site's number counts its element's sites in the structure's order.", "Spin–orbit coupling is left out, which can move the gradients at and beside Np. In our tests it moved some heavy elements' by next to nothing, and Bi's in Bi₂Se₃ by over half.", "The gradients are those of the magnetic state, whose order, uneven filling of the orbitals or slight distortion can give a site a gradient or an asymmetry that the structure's symmetry forbids. Where it makes a site's atoms differ, the largest is given. An NQR line leaves out the hyperfine field of that order, which would split it.", "The remaining notes are on the crystal's structure and ground state.", "A partly filled 5f shell has several states in r²SCAN, and a calculation can end in one that is up to 0.1 eV per atom above the lowest, with another gap and another ranking of the magnetic orders.", "The ground state's moments on neptunium are the spins alone, without the orbital moments that spin–orbit coupling brings. The real moments on neptunium, and their order, may be quite different, or they may vanish.", "r²SCAN puts the filled 5f levels of neptunium too high and the empty ones too low, so the real gap may be much wider than r²SCAN's.", "With spin–orbit coupling a gap in r²SCAN is usually too narrow, so it needn't be nearer the real one than the gap without.", "r²SCAN can choose the wrong magnetic order, or give one to a crystal that really has none."], "caution": "The crystal's structure or ground state is in some doubt; see the notes after the results.", "values": {"sites": {"Np1": {"Vzz_1e21_V_per_m2": null}, "Np2": {"Vzz_1e21_V_per_m2": null}, "P": {"Vzz_1e21_V_per_m2": 0.34, "asymmetry": 0.47}, "S1": {"Vzz_1e21_V_per_m2": 16.3, "asymmetry": 0.24, "Vzz_axis": "towards a neighbouring P", "isotope": "33S", "quadrupole_coupling_size_MHz": 27.4, "highest_NQR_line_MHz": 13.8}, "S2": {"Vzz_1e21_V_per_m2": 17.2, "asymmetry": 0.1, "Vzz_axis": "at right angles to c (towards a neighbouring P)", "isotope": "33S", "quadrupole_coupling_size_MHz": 28.8, "highest_NQR_line_MHz": 14.4}}}, "structure": {"origin_choice": 2, "cell": {"a": 10.973, "c": 19.308}, "sites": [["Np", "8a", 0, 0.25, 0.375], ["Np", "8b", 0, 0.25, 0.125], ["P", "16e", 0.0369, 0, 0.25], ["S", "32g", 0.0666, 0.0026, 0.8376], ["S", "32g", 0.0922, 0.6146, 0.9976]], "relaxed_in": "r²SCAN", "starting_structure": "a measured one from the Crystallography Open Database"}, "ground_state": {"method": "r²SCAN", "program": "dft", "energy_above_hull_meV_per_atom": 0, "magnetic_order": "antiferromagnetic"}, "notes_on_the_results": {"notes": ["In 10²¹ V/m², Vzz comes out as +5.2 (asymmetry 0.77) at Np1 and +8.05 (asymmetry 0.45) at Np2. That isn't given as a value, since the f shell may be partly filled, and this calculation can't be relied on for which of its orbitals are filled.", "By Löwdin's projections, S1's p orbital along the axis of Vzz holds 1.20 electrons, and the two across it 1.67 each on average; S2's p orbital along the axis of Vzz holds 1.19 electrons, and the two across it 1.68 each on average. These counts move charge from anions to cations, so they compare only between sites with like neighbours, and to about 0.03 electron. In our tests such counts followed large changes of a gradient, but not always those of about 10%.", "The remaining notes are on the crystal's structure and ground state.", "In its magnetic order, a distortion shifts atoms by up to 0.04 Å, which is averaged out in the structure that is given.", "The ground state's band edges weren't searched for again with spin–orbit coupling, so its gap with that may be too wide."]}, "run_times": {"this_property": ["r²SCAN single point with electric field gradients (48 atoms, 32 k-points, spin-polarised): 27 min on 16 vCPUs (Intel Xeon).", "r²SCAN single point (48 atoms, 32 k-points, spin-polarised): 28 min on 16 vCPUs (Intel Xeon).", "Together these used 15 vCPU-hours."]}}